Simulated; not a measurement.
{"formula": "YMn8Fe4", "space_group": "Cm", "property": "orbital make-up of the electronic states", "method": {"name": "r²SCAN, with Löwdin's projections of the states", "program": "our DFT code", "known_error": "In our tests on 61 crystals, our DFT code and VASP agreed within 0.05 eV on a centre and 1 point on a share nine times in ten, but another choice of orbitals often changes a share by 10 to 60% of itself, and typically moves a centre by 0.1 eV, or by 0.3 for an early metal's d and 0.7 for a metal's p."}, "notes": ["Our DFT code projects the states on free atoms' orbitals, made orthogonal by Löwdin's method, and our own script averages over energy, so counts and shares are approximate.", "A shell's centre is the mean energy of the middle 80% of its filled states, over all its element's atoms, and its marks are the means around their 10% and 90% points. Its count includes its share of the bonds, so a formally empty shell has one too.", "Energies are from the Fermi level, and states are counted down to −12 eV, or −17 for Y 4d. A shell may have gaps between its marks, so its centre is a mean and needn't be a level. Weight in a distant band can pull a mark far out, and the centre too.", "Densities of states are of both spins, and are converged to about 5%, except beside narrow peaks and in dips. Those at the Fermi level are averaged over about 0.1 eV, so beside a steep edge they take in its tail.", "The rest of the states lies in shells that aren't named, such as most elements' outer s, or in no orbital, as between the atoms. Most metals' empty p shells aren't projected on, so their neighbours' counts and shares take in part of that weight.", "The d shell of Y is wide enough to take in part of the neighbours' states, so its weight in the filled states and at the Fermi level can be too high.", "The remaining notes are on the crystal's structure and ground state.", "r²SCAN puts the magnetic metals Cr, Fe and Co too low in energy beside many of their compounds, so one that has been made can seem unstable, most of all where that element is among its competing phases.", "r²SCAN can give a metal moments that are too large, or that the real one lacks, and can choose the wrong order.", "r²SCAN's large moments on Mn made several metals' volumes over 5% too large in our tests."], "structure": {"cell": {"a": 12.396, "b": 4.834, "c": 8.734, "beta": 134.78}, "sites": [["Y", "2a", 0, 0, 0], ["Mn", "2a", 0.0006, 0, 0.6451], ["Mn", "2a", 0.0126, 0, 0.3712], ["Mn", "2a", 0.2847, 0, 0.7947], ["Mn", "2a", 0.3554, 0, 0.3706], ["Mn", "2a", 0.507, 0, 0.8043], ["Mn", "2a", 0.5086, 0, 0.2376], ["Mn", "2a", 0.6392, 0, 0.654], ["Mn", "2a", 0.7244, 0, 0.2389], ["Fe", "4b", 0.2546, 0.2443, 0.0152], ["Fe", "4b", 0.2612, 0.2508, 0.5286]], "relaxed_in": "r²SCAN", "starting_structure": "a calculated one from the Materials Project"}, "values": {"filled_shells": {"Y 4d": {"electrons_per_atom": 2.4, "centre_eV": -2.42, "lower_mark_eV": -4.8, "upper_mark_eV": -0.4}, "Mn 3d": {"electrons_per_atom": 5.6, "centre_eV": -3.04, "lower_mark_eV": -4.4, "upper_mark_eV": -1.0}, "Fe 3d": {"electrons_per_atom": 6.9, "centre_eV": -2.3, "lower_mark_eV": -4.2, "upper_mark_eV": -0.6}}, "states_at_the_fermi_level_per_eV_per_atom": 0.72, "mean_states_per_eV_per_atom_in_ranges_from_the_fermi_level": {"−1.5 to 0 eV": 0.96, "−0.3 to 0 eV": 0.74, "0 to 0.3 eV": 0.68, "0 to 1.5 eV": 0.99}, "shares_at_the_fermi_level_percent": {"Mn 3d": 44, "Fe 3d": 30, "Y 4d": 7, "the rest": 19}, "states_at_the_fermi_level_per_eV_per_atom_of_its_element": {"Y 4d": 0.65, "Mn 3d": 0.52, "Fe 3d": 0.71}}, "ground_state": {"method": "r²SCAN", "program": "our DFT code", "energy_above_hull_meV_per_atom": 66, "magnetic_order": "ferrimagnetic"}, "notes_on_the_results": {"notes": ["Within 1.5 eV of the Fermi level the density of states, per eV and atom and averaged over about 0.1 eV, is highest (1.31) at the upper end of that range. Within 1.5 eV of the Fermi level it is lowest (0.66) at +0.15 eV.", "The remaining notes are on the crystal's structure and ground state.", "The crystal's relaxation began in space group I4/mmm with 13 atoms in the primitive cell, and didn't keep that symmetry."]}, "run_times": {"this_property": ["Our DFT code, r²SCAN single point with density of states (13 atoms, 9×9×9 k-mesh, 16×16×16 k-mesh for the density of states, spin-polarised): 10 min on 16 vCPUs (AMD EPYC)."]}}